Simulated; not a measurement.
{"formula": "Y4PdZn2Al", "space_group": "R-3m", "property": "electric field gradients and quadrupole couplings", "method": {"name": "r²SCAN", "program": "our DFT code", "known_error": "In our tests on 74 crystals, 83 quadrupole couplings of various elements lay typically 10% from the measured ones, and within 25% four times in five, though small ones can be far off."}, "notes": ["The gradients are for atoms at rest. Vzz is the tensor's principal value of largest size. A coupling is the size of eQVzz/h, for the isotope's tabulated quadrupole moment Q (Stone, IAEA, INDC(NDS)-0833, 2021). A site's number counts its element's sites in the structure's order.", "The gradient at Pd is what is left of large parts that cancel. In our repeats of gradients over 0.3 × 10²¹ V/m² that passed our other checks, our DFT code's and VASP's sizes differed by over a quarter at 3 of 36 sites of Pd and 12 of 55 of Pt."], "caution": "Some of these results are doubtful; see the notes after them.", "values": {"sites": {"Y1": {"Vzz_1e21_V_per_m2": -0.88, "asymmetry": 0.0}, "Y2": {"Vzz_1e21_V_per_m2": 0.87, "asymmetry": 0.0}, "Pd": {"Vzz_1e21_V_per_m2": 2.26, "asymmetry": 0.0, "isotope": "105Pd", "quadrupole_coupling_size_MHz": 36.0, "highest_NQR_line_MHz": 10.8}, "Zn": {"Vzz_1e21_V_per_m2": 0.38, "asymmetry": 0.0, "isotope": "67Zn", "quadrupole_coupling_size_MHz": 1.14, "highest_NQR_line_MHz": 0.341}, "Al": {"Vzz_1e21_V_per_m2": -0.55, "asymmetry": 0.0, "Vzz_axis": "along c (towards a neighbouring Y)", "isotope": "27Al", "quadrupole_coupling_size_MHz": 1.96, "highest_NQR_line_MHz": 0.588}}}, "structure": {"cell": {"a": 5.036, "c": 24.603}, "sites": [["Y", "6c", 0, 0, 0.1215], ["Y", "6c", 0, 0, 0.3722], ["Pd", "3a", 0, 0, 0], ["Zn", "6c", 0, 0, 0.2454], ["Al", "3b", 0, 0, 0.5]], "relaxed_in": "r²SCAN", "starting_structure": "a calculated one from the Alexandria database"}, "ground_state": {"method": "r²SCAN", "program": "our DFT code", "energy_above_hull_meV_per_atom": 16, "magnetic_order": "none"}, "notes_on_the_results": {"notes": ["By Löwdin's projections, Al's p orbital along the axis of Vzz holds 0.95 electrons, and the two across it 0.91 each on average. These counts move charge from anions to cations, so they compare only between sites with like neighbours, and to about 0.03 electron. In our tests an imbalance of under 0.2 electron followed the gradient poorly.", "At Y1, Y2, Pd and Zn, a coarser mesh of k-points may change the gradient by up to a quarter, or by 0.04 × 10²¹ V/m² where it is small."]}, "run_times": {"this_property": ["Our DFT code, r²SCAN single point with electric field gradients, 2 runs (8 atoms): 9 s (1,323 k-points) and 12 s (2,048 k-points) on 16 vCPUs (AMD EPYC).", "Our DFT code, r²SCAN single point (8 atoms, 500 k-points): 20 s on 4 vCPUs (AMD EPYC).", "Together these used 6.9 vCPU-minutes."]}}